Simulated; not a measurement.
{"formula": "InTaF6", "space_group": "P1", "property": "relaxed structure and formation energy", "method": {"name": "r²SCAN", "program": "dft", "known_error": "On oxides and halides in our tests, it missed measured formation enthalpies by 0.07 eV per atom and volumes by 1% on average. Its competing phases and elements may have used one too. Put on one zero, their energies agreed within 0.13 meV per atom in nine of ten, but about one magnetic run in fifty ended in another state."}, "notes": ["The values with spin–orbit coupling rest on a further run, with no atom moved. All the others leave it out.", "The hull is built from a list of measured and predicted phases of these elements, in the same method. Most of those were relaxed by a learned potential and then loosely by DFT, which in a few left the potential's cell as it was.", "In our tests the cohesive energies of 22 transition metals missed by 0.4 eV per atom on average, and a compound carries its elements' errors in proportion.", "A label such as F1 counts that element's sites, in the structure's order.", "The formation energy is relative to tetragonal In, bcc Ta and F₂ molecules.", "The gap of a halide in r²SCAN is typically 25 to 35% too narrow, by our tests.", "With spin–orbit coupling a gap in r²SCAN is usually too narrow, so it needn't be nearer the real one than the gap without."], "structure": {"cell": {"a": 5.101, "b": 5.101, "c": 5.106, "alpha": 95.93, "beta": 95.88, "gamma": 95.68}, "sites": [["In", "1a", 0, 0, 0], ["Ta", "1a", 0.5097, 0.5145, 0.4759], ["F", "1a", 0.1985, 0.3135, 0.5531], ["F", "1a", 0.3128, 0.6034, 0.1644], ["F", "1a", 0.4264, 0.8262, 0.6745], ["F", "1a", 0.597, 0.2031, 0.2762], ["F", "1a", 0.7113, 0.4345, 0.787], ["F", "1a", 0.8211, 0.7119, 0.3859]], "relaxed_in": "r²SCAN", "before_relaxation": {"source": "a guess, made by putting other elements into another crystal's structure, and relaxing or resizing it with learned potentials", "space_group": "P1", "cell": {"a": 5.053, "b": 5.056, "c": 5.151, "alpha": 96.64, "beta": 96.61, "gamma": 97.02}, "sites": [["In", "1a", 0, 0, 0], ["Ta", "1a", 0.5047, 0.5116, 0.489], ["F", "1a", 0.1931, 0.2927, 0.5589], ["F", "1a", 0.2992, 0.6064, 0.1866], ["F", "1a", 0.4188, 0.8153, 0.7028], ["F", "1a", 0.593, 0.2089, 0.2745], ["F", "1a", 0.7142, 0.4249, 0.7923], ["F", "1a", 0.8165, 0.7286, 0.412]]}}, "values": {"formation_energy_eV_per_atom": -3.132, "energy_above_hull_meV_per_atom": 0, "cohesive_energy_eV_per_atom": 5.09, "band_gap_eV": 4.08, "gap_is_direct": false, "least_direct_gap_eV": 4.11, "density_g_per_cm3": 5.21, "volume_Å3_per_atom": 16.33, "magnetic_order": "none", "formation_energy_with_spin_orbit_eV_per_atom": -3.127, "band_gap_with_spin_orbit_eV": 3.96, "least_direct_gap_with_spin_orbit_eV": 3.96, "dimensions_of_bonding": 3, "is_polar": true, "nearest_neighbours_Å": {"Ta–F": 1.9, "In–F": 2.75}, "neighbours": {"In": "12 F at 2.75 to 3.32 Å [distorted InF₁₂ cuboctahedron]", "Ta": "6 F (2 at 1.90, 3 at 1.91 and 1 at 1.92 Å) [TaF₆ octahedron]", "F1, F3 and F5": "1 Ta at 1.90 to 1.91 Å and 2 In at 3.01 to 3.21 Å", "F2 and F6": "1 Ta at 1.91 to 1.92 Å and 1 In at 2.75 to 2.84 Å (Ta–F–In 140 to 142°)", "F4": "1 Ta at 1.91 Å and 2 In at 2.83 and 3.24 Å"}, "shortest_distances_of_other_pairs_Å": {"In–Ta": 3.95}, "lowest_mixture_of_other_formulas": [{"formula": "TaF5", "space_group": "C2/m", "share_of_atoms": 0.75, "formation_energy_eV_per_atom": -3.468, "structure_is_from": "the Materials Project"}, {"formula": "InF2", "space_group": "C2/c", "share_of_atoms": 0.188, "formation_energy_eV_per_atom": -2.498, "structure_is_from": "Alexandria"}, {"formula": "In", "share_of_atoms": 0.062}], "energy_above_that_mixture_meV_per_atom": -62}, "notes_on_the_results": {"notes": ["DFT reaches this structure both by itself and after a learned potential has taken the relaxation's first steps. No distortion of lower symmetry was looked for, except any that an order of spins or orbitals brings, so the crystal may be unstable against one.", "Through its 12 F, In shares faces with 2 Ta, edges with 6 In, and corners with 6 Ta. Through its 6 F, Ta shares faces with 2 In, and corners with 6 In.", "Another structure of this formula, one from Alexandria in space group Fm-3m, lies 27 meV per atom above the crystal.", "No moments survive from a start with parallel spins.", "The band gap is indirect, from the zone-boundary point k = (0.5, 0.5, −0.5) to the zone-boundary point k = (0, 0.5, 0). The least direct gap lies at the zone-boundary point k = (0.5, 0.5, −0.5). Here k is in the reciprocal axes of the conventional cell."]}, "run_times": {"relaxation_and_ground_state": ["The learned potential PET-MAD, first guess at the structure, which DFT may not use (8 atoms): 15 s on 4 vCPUs (Intel Xeon).", "r²SCAN single point, 3 runs (8 atoms): from 7 s (54 k-points) to 19 s (90 k-points, spin-polarised) on 4 vCPUs (AMD EPYC), summing to 44 s.", "r²SCAN relaxation, 2 runs (8 atoms): 12 s (320 k-points, 2 steps) and 17 s (90 k-points, 10 steps) on 16 vCPUs (AMD EPYC).", "r²SCAN relaxation, 2 runs (8 atoms): 10 s (48 k-points, 4 steps) and 12 s (54 k-points, 5 steps) on 4 vCPUs (AMD EPYC).", "r²SCAN single point with band energies (8 atoms, 90 k-points, bands at 220 k-points): 14 s on 16 vCPUs (AMD EPYC).", "r²SCAN single point with band energies (8 atoms, 90 k-points, bands at 28 k-points): 11 s on 4 vCPUs (AMD EPYC).", "r²SCAN+SOC single point with band energies, 2 runs (8 atoms, 54 k-points): 9 s (with a search for the band edges over many further k-points) and 10 s (bands at 11 k-points) on 16 vCPUs (AMD EPYC).", "Together these used 23 vCPU-minutes."]}}